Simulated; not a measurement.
{"formula": "Ba2NpSnS6", "space_group": "P2_1/c", "property": "magnetic ground state among collinear orders", "method": {"name": "r²SCAN+rVV10", "program": "dft", "known_error": "On compounds of Ce, Yb and the actinides in our tests, it told rightly whether a magnet has a net moment or is an antiferromagnet in 29 of 41, and gave moments to 30 of 43 that have no magnetic order."}, "notes": ["The moments are spins alone, and a site's is that within a sphere whose radius is about 0.4 of its atom's shortest bond.", "A label such as S3 counts that element's sites, in the structure's order.", "The values with spin–orbit coupling rest on a further run, with no atom moved and the spins started along c. All the others leave it out. A small change in an actinide's spin doesn't show that the coupling matters little.", "A partly filled 5f shell has several states in r²SCAN, and a calculation can end in one that is up to 0.1 eV per atom above the lowest, with another gap and another ranking of the magnetic orders.", "The moments on neptunium are the spins alone, without the orbital moment, which opposes the spin and is usually as large or larger. The real moments on neptunium, and their order, may be quite different, or they may vanish.", "r²SCAN puts the filled 5f levels of neptunium too high and the empty ones too low, so the real gap may be much wider than r²SCAN's."], "caution": "Some of these results are doubtful; see the notes after them.", "structure": {"cell": {"a": 7.101, "b": 7.247, "c": 12.361, "beta": 124.75}, "sites": [["Ba", "4e", 0.2664, 0.0584, 0.7517], ["Np", "2a", 0, 0, 0], ["Sn", "2d", 0.5, 0, 0.5], ["S", "4e", 0.179, 0.0074, 0.2552], ["S", "4e", 0.2485, 0.6992, 0.0394], ["S", "4e", 0.3402, 0.2093, 0.0386]], "relaxed_in": "r²SCAN+rVV10", "starting_structure": "a calculated one from the Alexandria database"}, "values": {"magnetic_order": "ferromagnetic", "kind_of_order_is_decided_in_this_method": true, "net_moment_μB_per_formula_unit": 3.0, "magnetisation_T": 0.13, "site_moments_μB": {"Np": 2.89, "S3": -0.03}, "with_spin_orbit": {"sizes_of_spin_moments_μB": {"Np": 2.73}, "net_spin_moment_μB_per_formula_unit": 2.86}, "without_it_on_the_same_k_points": {"sizes_of_spin_moments_μB": {"Np": 2.89}, "net_spin_moment_μB_per_formula_unit": 3.0}, "list_of_orders": [{"order": "parallel spins", "energy_meV_per_magnetic_atom": 0}, {"order": "spins opposed in none of the Np–Np pairs at 7.10 Å, half at 7.16 Å and none at 7.25 Å", "energy_meV_per_magnetic_atom": 3.6}, {"order": "spins opposed in all of the Np–Np pairs at 7.10 Å, all at 7.16 Å and none at 7.25 Å", "energy_meV_per_magnetic_atom": 4.0}, {"order": "spins opposed in none of the Np–Np pairs at 7.10 Å, half at 7.16 Å and all at 7.25 Å", "energy_meV_per_magnetic_atom": 4.8}]}, "ground_state": {"method": "r²SCAN+rVV10", "program": "dft", "energy_above_hull_meV_per_atom": 37}, "notes_on_the_results": {"notes": ["By their coarse meshes of k-points, the list's energies can be several meV off.", "This is the lowest state found from ten collinear starts. The list's distances and energies, per Np, are from rougher runs with fewer k-points, on the structure relaxed from parallel spins. With the full k-points, and relaxed only where that promised a gain, the best other state of short period (spins opposed in all of the pairs at 7.10 Å, all at 7.16 Å and none at 7.25 Å) lies 4.0 meV per Np higher. An order that turns over less often, as with two layers up and two down, or unevenly, as with one spin in four, lies closer to parallel spins, at +3.5 meV per Np with the full k-points, but isn't counted as the best other state. The list leaves out further states, from +4.9 up."]}}